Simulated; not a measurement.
{"formula": "La2MgAl3", "space_group": "R-3m", "property": "relaxed structure and formation energy", "method": {"name": "r²SCAN", "program": "dft", "known_error": "On alloys and other crystals with few anions or none in our tests, it missed measured formation enthalpies by 0.05 eV per atom and volumes by 1.5% on average. Its competing phases and elements may have used one too. Put on one zero, their energies agreed within 0.13 meV per atom in nine of ten, but about one magnetic run in fifty ended in another state."}, "notes": ["A learned potential took the relaxation's first steps, and DFT finished it. No distortion of lower symmetry was looked for, except any that an order of spins or orbitals brings, so the crystal may be unstable against one.", "The hull is built from a list of measured and predicted phases of these elements, in the same method. Most of those were relaxed by a learned potential and then loosely by DFT, which in a few left the potential's cell as it was.", "The states at the Fermi level are averaged over about 0.1 eV.", "The formation energy is relative to double hcp La, hcp Mg and fcc Al.", "Our list of phases has no other structure of this formula, so none was compared.", "The relaxed crystal is itself among the listed phases, one from the Materials Project."], "values": {"formation_energy_eV_per_atom": -0.447, "energy_above_hull_meV_per_atom": 0, "cohesive_energy_eV_per_atom": 3.84, "band_gap_eV": 0.0, "states_at_fermi_level_per_eV_per_atom": 0.52, "unenhanced_sommerfeld_coefficient_mJ_per_K2_per_mol_of_atoms": 1.23, "density_g_per_cm3": 4.51, "volume_Å3_per_atom": 23.51, "magnetic_order": "none", "dimensions_of_bonding": 3, "is_polar": false, "nearest_neighbours_Å": {"Mg–Al": 2.9, "La–La": 3.36}, "neighbours": {"La": "4 La (1 at 3.36 and 3 at 3.65 Å), 9 Al (6 at 3.39 and 3 at 3.47 Å) and 3 Mg at 3.46 Å", "Mg": "6 Al at 2.90 Å and 6 La at 3.46 Å [icosahedron]", "Al": "2 Mg at 2.90 Å, 4 Al at 2.94 Å and 6 La (4 at 3.39 and 2 at 3.47 Å) [icosahedron]"}, "lowest_mixture_of_other_formulas": [{"formula": "LaAl2", "space_group": "Fd-3m", "share_of_atoms": 0.667, "formation_energy_eV_per_atom": -0.541, "structure_is_from": "the Materials Project"}, {"formula": "LaMg3", "space_group": "Fm-3m", "share_of_atoms": 0.222, "formation_energy_eV_per_atom": -0.152, "structure_is_from": "the Materials Project"}, {"formula": "LaAl", "space_group": "Cmcm", "share_of_atoms": 0.111, "formation_energy_eV_per_atom": -0.466, "structure_is_from": "the Materials Project"}], "energy_above_that_mixture_meV_per_atom": 0}, "structure": {"cell": {"a": 5.882, "c": 14.128}, "sites": [["La", "6c", 0, 0, 0.381], ["Mg", "3a", 0, 0, 0], ["Al", "9d", 0.5, 0, 0.5]], "relaxed_in": "r²SCAN", "before_relaxation": {"source": "a calculated one from the Materials Project", "space_group": "R-3m", "cell": {"a": 5.88, "c": 14.094}, "sites": [["La", "6c", 0, 0, 0.3811], ["Mg", "3a", 0, 0, 0], ["Al", "9d", 0.5, 0, 0.5]]}}, "notes_on_the_results": {"notes": ["No lower state came from starting with parallel or opposed spins."]}, "run_times": {"relaxation_and_ground_state": ["The learned potential PET-MAD, first guess at the structure, which DFT may not use (6 atoms): 13 s on 4 vCPUs (AMD EPYC).", "r²SCAN single point, 10 runs: from 3 s (6 atoms, 6×6×6 k-mesh, light settings) to 33 s (12 atoms, 108 k-points, spin-polarised, light settings) on 4 vCPUs, summing to 1.9 min.", "r²SCAN single point (6 atoms, 9×9×9 k-mesh): 3 s on one H100 GPU.", "r²SCAN relaxation (6 atoms, 7×7×7 k-mesh, 5 steps): 4 s on 16 vCPUs (AMD EPYC).", "r²SCAN single point with band energies (6 atoms, 7×7×7 k-mesh, bands at 189 k-points): 8 s on 4 vCPUs (Intel Xeon 6975P-C).", "Together these used 10 vCPU-minutes and 3 s of an H100."]}}